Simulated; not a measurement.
{"formula": "YTaB4", "space_group": "P6/mmm", "property": "optical response and colour of a metal", "method": {"name": "r²SCAN", "program": "dft", "known_error": "In our tests on 21 metals, its reflectance near 633 nm missed the measured one by 4 percentage points in the median, but by 19 to 28 in copper, TiN and AuAl₂, and in an earlier test by 38 in VN."}, "notes": ["The spectrum is that of independent particles, without local fields or spin–orbit coupling. The free electrons' damping isn't calculated, but taken as 0.1 eV. The transitions between bands are smeared by 0.1 eV, and their lifetimes, which would smooth peaks and dips, are left out.", "A reflectance is a flat surface's at normal incidence, and the colour is that of its mirror reflection in daylight. They and ε are means over polarisations. The film is free-standing and has that mean ε, and the sunlight is AM1.5G. The sphere is far smaller than the wavelength, and a value for a range is a mean over photon energy.", "The lowest plasmon is taken as the first energy at which ε₁ rises through zero with an ε₂ under 2, or under 5 if that zero is sharp. The strongest peak of energy loss can lie far higher. Over 8 eV ε₁ often grazes zero, so the plasmon can be many eV wide, and another zero could have counted. Its energy hasn't been tested against measurement."], "structure": {"cell": {"a": 3.139, "c": 7.26}, "sites": [["Y", "1a", 0, 0, 0], ["Ta", "1b", 0, 0, 0.5], ["B", "4h", "1/3", "2/3", 0.2728]], "relaxed_in": "r²SCAN", "starting_structure": "a calculated one from the Open Quantum Materials Database"}, "values": {"unscreened_plasma_energy_of_free_electrons_eV": 4.63, "least_unscreened_plasma_energy_over_polarisations_eV": 3.68, "polarisation_of_plasmon_and_onset": "across c", "lowest_plasmon_eV": 20.58, "interband_onset_eV": null, "reflectance_percent": {"450 nm": 49, "550 nm": 52, "633 nm": 54, "650 nm": 55}, "permittivity_at_633_nm": {"ε1": 1.5, "ε2": 22}, "interband_ε2": {"0.5 eV": 24, "0.75 eV": 26, "1 eV": 29, "1.25 eV": 27, "1.5 eV": 25, "2 eV": 22, "3 eV": 15, "5 eV": 9.9}, "colour_CIELAB": {"L*": 77, "a*": 1, "b*": 3, "C*": 3}, "sunlight_absorbed_by_an_opaque_piece_percent": 45, "daylight_through_a_10_nm_film_percent": 23, "width_of_hyperbolic_range_eV": 0.0, "absorption_of_a_small_sphere_in_water_um2_per_um3": {"400 to 700 nm": 14, "700 to 1350 nm": 5.0}, "mean_interband_ε2_from_800_to_2500_nm": 27}, "ground_state": {"method": "r²SCAN", "program": "dft", "energy_above_hull_meV_per_atom": 0, "magnetic_order": "none"}, "notes_on_the_results": {"notes": ["The free electrons' plasma energy is 4.63 eV (5.0 across c and 3.7 along c). The plasmon is given for light polarised across c, where the crystal conducts best. That polarisation's ε₁ first rises through zero at 1.13 eV, but with an ε₂ of 29 that is too damped to count as a plasmon. The lowest zero that is sharp, or has little loss, is the plasmon at 20.58 eV.", "Up to 8 eV, the mean ε₂ of the transitions between bands has a local peak of 29 at 1.0 eV. For light polarised across c, the ε₂ of the transitions between bands is already over 1 at 0.3 eV, the lowest energy that is looked at, so no onset is given. A clear window, in which it stays under 1 just above the plasmon, is looked for only where the plasmon lies under 5 eV.", "The absorption of a small sphere of it in water has no strong, clear peak between 0.5 and 5 eV, but rises to 40 μm² per μm³ by 5 eV. The sphere's plasmon needs ε₁ near −3.5 and a small ε₂.", "From 5.10 eV to 6.04 eV, ε₁ is negative for one polarisation and positive for another, and that is the widest of several such stretches. But to count as hyperbolic it has to be larger in size than ε₂ in both, and no such range is 0.05 eV wide. Within that stretch it comes nearest at 5.28 eV, where ε is −1.3 + 9.5i across c and 3.7 + 8.6i along c."]}, "run_times": {"this_property": ["r²SCAN single point with independent-particle optics (6 atoms, 1,176 k-points, 32 empty bands): 8.4 min on 4 vCPUs (AMD EPYC)."]}}